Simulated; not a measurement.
{"formula": "RbKGa2F8", "space_group": "I-4", "property": "orbital make-up of the electronic states", "method": {"name": "r²SCAN, with Löwdin's projections of the states", "program": "our DFT code", "known_error": "In our tests on 61 crystals, our DFT code and VASP agreed within 0.05 eV on a centre and 1 point on a share nine times in ten, but another choice of orbitals often changes a share by 10 to 60% of itself, and typically moves a centre by 0.1 eV, or by 0.3 for an early metal's d and 0.7 for a metal's p."}, "notes": ["Our DFT code projects the states on free atoms' orbitals, made orthogonal by Löwdin's method, and our own script averages over energy, so counts and shares are approximate.", "A shell's centre is the mean energy of the middle 80% of its filled states, over all its element's atoms, and its marks are the means around their 10% and 90% points. Its count includes its share of the bonds, so a formally empty shell has one too.", "What a shell has below the lowest energy that is counted, as in the 2s bands of N, O and F, is left out, so its count can be short.", "Energies are from the valence-band top, and states are counted down to −12 eV, or −17 for Rb 4p, K 3p and Ga 4s. A shell may have gaps between its marks, so its centre is a mean and needn't be a level. Weight in a distant band can pull a mark far out, and the centre too.", "The shares of the highest filled and the lowest empty state are means over any states that are degenerate with them. Those within 0.3 eV can differ, since a flatter band nearby can outweigh that state.", "These states are calculated without spin–orbit coupling, which would split Rb 4p.", "The remaining notes are on the crystal's structure and ground state.", "The gap of a halide in r²SCAN is typically 25 to 35% too narrow, by our tests."], "caution": "Some of these results are doubtful; see the notes after them.", "structure": {"cell": {"a": 5.731, "c": 12.083}, "sites": [["Rb", "2a", 0, 0, 0], ["K", "2c", 0, 0.5, 0.25], ["Ga", "2b", 0, 0, 0.5], ["Ga", "2d", 0, 0.5, 0.75], ["F", "8g", 0.1377, 0.2181, 0.4173], ["F", "8g", 0.1559, 0.7093, 0.8302]], "relaxed_in": "r²SCAN", "starting_structure": "a calculated one from the Alexandria database"}, "values": {"filled_shells": {"Rb 4p": {"electrons_per_atom": 6.0, "centre_eV": -5.65, "lower_mark_eV": -5.7, "upper_mark_eV": -4.9}, "K 3p": {"electrons_per_atom": 6.0, "centre_eV": -8.47, "lower_mark_eV": -8.5, "upper_mark_eV": -8.4}, "Ga 4s": {"electrons_per_atom": 0.4, "centre_eV": -3.8, "lower_mark_eV": -4.0, "upper_mark_eV": -3.6}, "Ga 4p": {"electrons_per_atom": 0.6, "centre_eV": -1.92, "lower_mark_eV": -3.3, "upper_mark_eV": -1.4}, "F 2p": {"electrons_per_atom": 5.7, "centre_eV": -0.86, "lower_mark_eV": -2.7, "upper_mark_eV": -0.1}}, "shares_within_0.3_eV_of_the_valence_band_top_percent": {"F 2p": 98, "the rest": 2}, "shares_within_0.3_eV_of_the_conduction_band_bottom_percent": {"Ga 4s": 28, "F 2p": 10, "Ga 4p": 1, "the rest": 61}, "shares_of_the_highest_filled_state_percent": {"F 2p": 98, "the rest": 2}, "shares_of_the_lowest_empty_state_percent": {"Ga 4s": 25, "F 2p": 9, "the rest": 66}}, "ground_state": {"method": "r²SCAN", "program": "our DFT code", "energy_above_hull_meV_per_atom": 64, "magnetic_order": "none"}, "notes_on_the_results": {"notes": ["The highest energy at which Rb 4p holds most of the states is −5.57 eV, and the next band begins 1.50 eV above that. The highest energy at which K 3p holds most of the states is −8.42 eV, and the next band begins 2.70 eV above that.", "The rest of the states lies in shells that aren't named, such as most elements' outer s, or in no orbital, as between the atoms. At the conduction-band bottom it is so large that the named shells are a poor description. Most metals' empty p shells aren't projected on, so their neighbours' counts and shares take in part of that weight."]}, "run_times": {"this_property": ["Our DFT code, r²SCAN single point with density of states (12 atoms, 5×5×5 k-mesh, 11×11×11 k-mesh for the density of states): 38 s on 16 vCPUs (Intel Xeon)."]}}